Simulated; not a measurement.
{"formula": "C10H10N2O6", "space_group": "P2_1/c", "property": "band gap", "method": {"name": "HSE06, without phonons or spin–orbit coupling, but for the values that name the coupling", "program": "dft", "known_error": ""}, "notes": ["Coordinates of k are in the reciprocal axes of the conventional cell."], "caution": "The crystal's structure or ground state is in some doubt; see the notes after the results.", "structure": {"cell": {"a": 11.871, "b": 6.274, "c": 6.59, "beta": 93.85}, "sites": [["C", "4e", 0.0208, 0.215, 0.0727], ["C", "4e", 0.0857, 0.6351, 0.4325], ["C", "4e", 0.1119, 0.0878, 0.009], ["C", "4e", 0.3815, 0.0184, 0.431], ["C", "4e", 0.44, 0.6928, 0.9515], ["H", "4e", 0.039, 0.1235, 0.6223], ["H", "4e", 0.245, 0.6699, 0.3899], ["H", "4e", 0.3099, 0.0152, 0.5269], ["H", "4e", 0.3451, 0.0333, 0.2745], ["H", "4e", 0.4171, 0.1508, 0.9649], ["O", "4e", 0.1702, 0.7458, 0.3688], ["O", "4e", 0.2105, 0.1487, 0.0109], ["O", "4e", 0.3844, 0.642, 0.407], ["N", "4e", 0.4521, 0.2006, 0.4843]], "relaxed_in": "r²SCAN+rVV10", "starting_structure": "a measured one from the Crystallography Open Database"}, "values": {"band_gap_eV": 2.57, "gap_type": "indirect, but nearly direct", "valence_top_at": "zone-boundary point k = (0.5, 0, 0)", "conduction_bottom_at": "Γ", "least_direct_gap_eV": 2.58, "least_direct_gap_at": "Γ", "band_gap_with_spin_orbit_eV": 2.57}, "ground_state": {"method": "r²SCAN+rVV10", "program": "dft", "energy_above_hull_meV_per_atom": 226, "band_gap_eV": 1.76, "magnetic_order": "none"}, "notes_on_the_results": {"notes": ["At their nearest, the two edges' k-points lie 0.27 Å⁻¹ apart.", "Spin–orbit coupling doesn't change the gap in r²SCAN on this structure, and so is taken not to change HSE06's.", "The remaining notes are on the crystal's structure and ground state.", "Another structure of this formula, a measured one (COD 2223524) in space group P2_1/c too, made of separate C₅H₅O₃N molecules, lies 43 meV per atom below the crystal."]}, "run_times": {"this_property": ["HSE06 single point with band energies (56 atoms, 18 k-points, bands at 6 k-points): 34 s on 16 vCPUs (Intel Xeon).", "r²SCAN single point, 2 runs (56 atoms): 7 s (18 k-points) and 11 s (90 k-points) on 16 vCPUs (Intel Xeon).", "r²SCAN single point with band energies, 2 runs (56 atoms, 18 k-points): 9 s (bands at 20 k-points) and 22 s (bands at 73 k-points) on 16 vCPUs (Intel Xeon).", "r²SCAN+SOC single point with band energies (56 atoms, 18 k-points, with a search for the band edges over many further k-points): 30 s on 16 vCPUs (Intel Xeon).", "Together these used 30 vCPU-minutes.", "Of these, the runs added for a study of the band edges with spin–orbit coupling (methods run: r²SCAN, r²SCAN+SOC) used 21 vCPU-minutes.", "A calculation may also rest on runs that weren't added for it."]}}